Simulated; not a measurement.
{"formula": "BiSCl", "space_group": "Pnma", "property": "effective masses", "method": {"name": "r²SCAN+rVV10 without spin–orbit coupling or phonons, as the bare bands' conductivity masses, averaged over each edge's carriers at 300 K", "program": "The DFT code and BoltzTraP2 26.3.1", "known_error": "Without spin–orbit coupling, masses in compounds of Tl, Pb, Bi, Po or At can be far off, and in our tests on two lead chalcogenides were about four times the measured ones or more."}, "notes": ["A carrier's mass is the harmonic mean over directions.", "The distance to the next band is the least at one k-point, among the states within 0.1 eV of the edge.", "Spin–orbit coupling on its heavy atoms can change the masses markedly.", "Spin–orbit coupling splits a degenerate valence top, and can make the holes' density-of-states mass lighter.", "Coordinates of k are in the reciprocal axes of the conventional cell.", "The remaining notes are on the crystal's structure and ground state.", "A crystal with this formula and space group has been made, but this one began from another, predicted structure, and needn't have the same arrangement of atoms.", "Without spin–orbit coupling, the gap in r²SCAN+rVV10 of a compound of Pb, Bi or Po can be far wider than the real one, as it is in PbTe and Bi₂Te₃.", "With spin–orbit coupling a gap in r²SCAN+rVV10 is usually too narrow, so it needn't be nearer the real one than the gap without."], "caution": "Some of these results are doubtful; see the notes after them.", "values": {"electron_mass_mₑ": 0.6, "electron_masses_by_direction_mₑ": {"along b": 0.3, "along a": 0.97, "along c": 1.6}, "electron_density_of_states_mass_mₑ": 1.6, "effective_density_of_conduction_states_at_300_K_per_cm3": 4.9e+19, "conduction_bottom_at": "near k = (0.12, 0, 0.28)", "distance_to_the_next_conduction_band_eV": 0.08, "hole_mass_mₑ": 1.5, "hole_masses_by_direction_mₑ": {"along a": 1.2, "along b": 1.6, "along c": 1.7}, "hole_density_of_states_mass_mₑ": 4.1, "effective_density_of_valence_states_at_300_K_per_cm3": 2.1e+20, "valence_top_at": "near k = (0.5, 0.14, 0.5)", "distance_to_the_next_valence_band_eV": 0.0}, "structure": {"cell": {"a": 10.627, "b": 4.066, "c": 7.447}, "sites": [["Bi", "4c", 0.1464, 0.25, 0.1012], ["S", "4c", 0.3962, 0.25, 0.3662], ["Cl", "4c", 0.3823, 0.25, 0.8767]], "relaxed_in": "r²SCAN+rVV10", "starting_structure": "a calculated one from the Open Quantum Materials Database"}, "ground_state": {"method": "r²SCAN+rVV10", "program": "dft", "energy_above_hull_meV_per_atom": 8, "magnetic_order": "none"}, "notes_on_the_results": {"notes": ["Two bands meet at the valence top, to within 5 meV.", "HSE06 puts the valence top at Γ, so the holes' masses may differ from these.", "With spin–orbit coupling the conduction bottom is at Γ, so the electrons' masses may differ from these.", "The remaining notes are on the crystal's structure and ground state.", "The crystal's relaxation moved far from the starting structure.", "The crystal lies 8 meV per atom above another structure of this formula, a measured one (COD 8103601) in space group Pnma too but with its atoms arranged differently."]}, "run_times": {"this_property": ["r²SCAN+rVV10 single point with band energies, 6 runs (12 atoms, 36 k-points): from 6 s (bands at 40 k-points) to 33 s (bands at 320 k-points) on 16 vCPUs, summing to 97 s.", "r²SCAN+rVV10 single point with band energies (12 atoms, 36 k-points, bands at 2 k-points): 12 s on 4 vCPUs (Intel Xeon).", "BoltzTraP2, band interpolation and Boltzmann transport (12 atoms, 6 bands, 680 irreducible k-points): 17 s on 4 vCPUs (AMD EPYC).", "Together these used 28 vCPU-minutes."]}}